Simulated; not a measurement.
{"formula": "Ni3Cu", "space_group": "Pm-3m", "property": "thermal expansion", "method": {"name": "the quasi-harmonic approximation to first order (Grüneisen's relation), by finite displacements in r²SCAN", "program": "The DFT code for the forces and stresses, with our own scripts for the phonons and their sums", "known_error": "In our test of r²SCAN on 24 metals, mostly elements, the mean coefficient near 300 K was typically 10% from the measured one, and nine in ten were within 27%."}, "notes": ["The phonons are frozen waves at 3 special wavevectors, in supercells of up to 16 atoms, with the crystal pulled and pushed by up to 0.8%.", "The modes and the stiffness are kept as at 0 K, so above 300 K a real crystal's coefficient usually rises further than these do.", "The full quasi-harmonic approximation, which lets the crystal soften as it swells, is no surer than the first order. Here the full approximation takes each frequency as a straight line in the strain. In our test on seven cubic crystals, a fifth to a third of its rise over the first-order value came from that simplification.", "In our test, a finer set of wavevectors typically moved the Grüneisen parameter of a group of modes by under 0.1, but by up to 0.4, and its mean frequency by up to 6%.", "The listed modes are at the volume of 0 K, and their Grüneisen parameters are for pressure from all sides. A single mode's is less sure than a group's, above all at a low frequency.", "Left out are defects, melting and other changes of phase, and any anharmonicity beyond the modes' shift with strain.", "The spins are held in their order of 0 K at every temperature, so the change of volume as that order is lost, as in Invar, is left out too, as is their heat capacity.", "In our test the first-order coefficient in plain r²SCAN was 15% too low for Ti, and 11% for Cu.", "In our test of r²SCAN on magnetic metals, the mean coefficient was 1% too high for Fe, 18% too high for Co, 19% too low for Ni (against values from memory), and 2.4 times the measured one for Cr, which is near its Néel point.", "A mean coefficient is over the directions, and at one temperature unless a range is named. The bulk moduli are Reuss's bound. Those at 0 and 300 K are the static lattice's at those temperatures' volumes, so they have only the softening that comes from swelling. The modes are grouped by frequency, and their Grüneisen parameters are weighted by heat capacity. Those, the thermal pressures and any compliances are at the volume of 0 K with zero-point motion, and the mean coefficient is the thermal pressure over three times the modulus there.", "Wavevectors q are in the reciprocal axes of the conventional cell.", "The remaining notes are on the crystal's structure and ground state.", "r²SCAN can give a metal moments that are too large, or that the real one lacks, and can choose the wrong order."], "caution": "The crystal's structure or ground state is in some doubt; see the notes after the results.", "values": {"mean_linear_expansion_at_300_K_1e-6_per_K": 12.1, "mean_linear_expansion_by_temperature_1e-6_per_K": {"100 K": 6.7, "200 K": 10.9, "300 K": 12.1, "400 K": 12.6, "500 K": 12.9, "700 K": 13.3, "1000 K": 13.6, "1300 K": 13.9}, "mean_linear_expansion_from_300_to_1000_K_1e-6_per_K": 13.1, "fully_quasi_harmonic_expansion_at_300_K_1e-6_per_K": 12.9, "electrons_part_of_expansion_1e-6_per_K": 0.2, "mean_gruneisen_parameter_at_300_K": 1.99, "mean_frequency_by_third_of_the_modes_cm-1": {"lowest": 141, "middle": 201, "highest": 261}, "gruneisen_parameter_by_third_of_the_modes": {"lowest": 1.8, "middle": 2.0, "highest": 2.2}, "part_of_mean_expansion_by_third_of_the_modes_1e-6_per_K": {"lowest": 3.7, "middle": 3.9, "highest": 4.2}, "thermal_pressure_at_300_K_MPa_per_K": 7.3, "zero_point_swelling_percent_of_volume": 0.57, "volume_at_300_K_Å3_per_atom": 10.83, "density_at_300_K_g_per_cm3": 9.19, "static_bulk_modulus_GPa": 205, "bulk_modulus_at_0_K_GPa": 200, "bulk_modulus_at_300_K_GPa": 194, "heat_capacity_at_constant_pressure_at_300_K_J_per_K_mol_atoms": 24.2, "specific_heat_at_300_K_J_per_g_K": 0.404, "electrons_part_of_heat_capacity_J_per_K_mol_atoms": 0.7, "calculated_wavevectors": [{"at": "q = (1/4, 0, 0)", "percent_of_zone": 25.0, "modes_as_cm-1_and_gruneisen_parameter": [[84, 1.8], [84, 1.8], [123, 2.1], [190, 2.02], [190, 2.02], [204, 2.07], [217, 1.93], [222, 2.08], [222, 2.08], [274, 2.18], [275, 2.27], [275, 2.27]]}, {"at": "q = (1/2, 1/4, 0)", "percent_of_zone": 50.0, "modes_as_cm-1_and_gruneisen_parameter": [[138, 1.6], [142, 1.7], [172, 1.99], [172, 1.89], [178, 1.91], [195, 1.7], [228, 2.4], [234, 2.34], [237, 2.22], [244, 2.07], [255, 2.26], [262, 2.15]]}, {"at": "q = (1/2, 1/2, 1/4)", "percent_of_zone": 25.0, "modes_as_cm-1_and_gruneisen_parameter": [[132, 1.8], [138, 1.8], [138, 1.8], [156, 1.4], [160, 2.2], [164, 2.0], [182, 1.73], [182, 1.73], [271, 2.54], [281, 2.29], [285, 2.23], [285, 2.23]]}]}, "structure": {"cell": {"a": 3.497}, "sites": [["Ni", "3c", 0, 0.5, 0.5], ["Cu", "1a", 0, 0, 0]], "relaxed_in": "r²SCAN", "starting_structure": "an ordered model of a disordered alloy, made by putting other elements into a structure from the Materials Project or the Crystallography Open Database and relaxing it with the learned potential PET-OMat"}, "ground_state": {"method": "r²SCAN", "program": "dft", "energy_above_hull_meV_per_atom": 54, "magnetic_order": "ferromagnetic"}, "notes_on_the_results": {"notes": ["The wavevectors were chosen by the learned potential PET-OMat, which gives 11.6 × 10⁻⁶/K for the mean coefficient, on a structure that the potential relaxed and DFT didn't. In our tests such a set typically missed a denser one's mean coefficient by 1%, and one time in ten by 4%.", "No mode at these wavevectors has a negative Grüneisen parameter.", "In DFT the crystal has no imaginary mode at the wavevectors that were calculated for these numbers, near the volume that zero-point motion gives it. The electrons are smeared by 0.25 eV, which can hide an instability that comes from states near the Fermi level. The crystal is stable throughout the zone in the learned potential PET-OMat, on a structure that the potential relaxed and DFT didn't.", "A separate calculation of its harmonic spectrum, by frozen waves, found no imaginary mode at its own wavevectors.", "The remaining notes are on the crystal's structure and ground state.", "Another structure of this formula, one from Alexandria in space group R-3m, lies 28 meV per atom below the crystal."]}, "run_times": {"this_property": ["The learned potential PET-OMat, relaxation, and quasi-harmonic phonons in supercells (4-atom unit cell): 45 s on 4 vCPUs (AMD EPYC).", "r²SCAN single point, 6 runs (4 atoms, 3,456 k-points, spin-polarised): 14 to 21 s each on 4 vCPUs (AMD EPYC), summing to 1.9 min.", "r²SCAN single point, 10 runs (16 atoms, spin-polarised): from 46 s (168 k-points) to 85 s (200 k-points) on 16 vCPUs (AMD EPYC), summing to 10 min.", "Together these used 2.9 vCPU-hours."]}}